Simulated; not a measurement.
{"formula": "Mg2IrPt", "space_group": "P4/mmm", "property": "electric field gradients and quadrupole couplings", "method": {"name": "r²SCAN", "program": "dft", "known_error": "In our tests on 74 crystals, 83 quadrupole couplings of various elements lay typically 10% from the measured ones, and within 25% four times in five, though small ones can be far off."}, "notes": ["Spin–orbit coupling is left out, which can move the gradients at and beside Ir and Pt. In our tests it moved some heavy elements' by next to nothing, and Bi's in Bi₂Se₃ by over half."], "caution": "Some of these results are doubtful; see the notes after them.", "values": {"sites": null}, "structure": {"cell": {"a": 4.312, "c": 3.231}, "sites": [["Mg", "2e", 0, 0.5, 0.5], ["Ir", "1a", 0, 0, 0], ["Pt", "1c", 0.5, 0.5, 0]], "relaxed_in": "r²SCAN", "starting_structure": "a calculated one from the Alexandria database"}, "ground_state": {"method": "r²SCAN", "program": "dft", "energy_above_hull_meV_per_atom": 31, "magnetic_order": "none"}, "notes_on_the_results": {"notes": ["The gradients are for atoms at rest. Vzz is the tensor's principal value of largest size, in 10²¹ V/m², and η its asymmetry. C_Q is the size of eQVzz/h, for ¹⁹¹Ir, which has spin 3/2 and Q = +816 mb (Stone, IAEA, INDC(NDS)-0833, 2021). None is given as a value, since a gradient at Ir didn't settle.", "The gradient at Ir didn't settle, since its Vzz of about −1.10 changes by 0.34 on a coarser mesh of k-points.", "Vzz at other sites: Mg +0.68, Pt +13.5.", "At another element's site that isn't called unsure, a coarser mesh of k-points may change the gradient by up to a quarter, or by 0.04 × 10²¹ V/m² where it is small."]}, "run_times": {"this_property": ["r²SCAN single point with electric field gradients (4 atoms, 16,224 k-points, 800 eV cutoff): 27 s on 16 vCPUs (AMD EPYC).", "r²SCAN single point with electric field gradients (4 atoms, 6,656 k-points, 800 eV cutoff): 52 s on 4 vCPUs (AMD EPYC).", "Together these used 11 vCPU-minutes."]}}